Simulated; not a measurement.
{"formula": "SrCr3Ti4O12", "space_group": "Im-3", "property": "altermagnetism and spin splitting", "method": {"name": "r²SCAN+U (U = 1 eV on Cr and 1.4 eV on Ti)", "program": "dft", "known_error": "Its classing of a given order agreed with a second analysis for all 137 antiferromagnets in our tests, so it is as sure as the calculated order and structure."}, "notes": ["In the calculated order, spins are opposed in all of the Cr–Cr pairs at 3.76 Å and in none at 5.31 Å. The real crystal's pattern can be another.", "The remaining notes are on the crystal's structure and ground state.", "In our tests on oxides, the gap in r²SCAN with a U missed measured ones by 0.5 eV on average, and was about as often too wide as too narrow.", "r²SCAN+U can choose the wrong magnetic order, or give one to a crystal that really has none."], "caution": "The crystal's structure or ground state is in some doubt; see the notes after the results.", "structure": {"cell": {"a": 7.511}, "sites": [["Sr", "2a", 0, 0, 0], ["Cr", "6b", 0, 0.5, 0.5], ["Ti", "8c", 0.25, 0.25, 0.25], ["O", "24g", 0, 0.1855, 0.3004]], "relaxed_in": "r²SCAN+U (U = 1 eV on Cr and 1.4 eV on Ti)", "starting_structure": "a calculated one from the Open Quantum Materials Database"}, "values": {"is_altermagnet": false, "largest_spin_moment_within_a_sphere_μB": 3.09}, "ground_state": {"method": "r²SCAN+U", "program": "dft", "energy_above_hull_meV_per_atom": 38, "magnetic_order": "antiferromagnetic"}, "notes_on_the_results": {"notes": ["It isn't an altermagnet, since a translation takes one spin's atoms to the other's, which makes the two spins' bands the same at every k-point. None of the orders that were searched is one.", "The remaining notes are on the crystal's structure and ground state.", "The lowest calculated mixture of competing phases rests on the fitted energy of Cr, with which that metal's compounds are usually off by 0.1 eV for each of its atoms, and seldom by over 0.3. Alloys and other metal-rich compounds of Cr are left out in r²SCAN+U, and one of them might lower the mixture."]}}